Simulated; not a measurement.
{"formula": "TaCoSn", "space_group": "F-43m", "property": "point defect", "of": {"defect": "In on Sn's site"}, "method": {"name": "r²SCAN supercell at one k-point, searched from several starting structures in PBEsol, corrected for its size, and set against HSE06's band edges", "program": "VASP 6.6.1, with our DFT code for the band edges and the permittivity, and pydefect 0.10.1 for the correction", "known_error": "Twenty-four acceptors' levels were 0.26 eV from measured ones on average, and mostly too deep; formation energies were 0.5 eV off for Schottky and Frenkel pairs, nearly all in halides, and a like calculation of neutral oxygen vacancies was 0.8 eV off."}, "notes": ["Charges from +1 to −1 were calculated, in a supercell of 48 atoms whose images lie 10.3 Å apart. There, at one mean-value k-point, away from Γ, VASP relaxed nine defect structures with PBEsol, and then, with r²SCAN, the best at each charge that the defect held. A relaxation stops, often at its first step in the second functional, once it is predicted to gain under 4 meV more in the first or 8 meV in the second, and that gain is counted. One that runs out of steps may have up to 50 meV left. The size correction (after Kumagai and Oba) uses a static permittivity of 29.", "Only the nearest neighbours are listed, so longer bonds may be left out. HSE06 may make the gap of a non-magnetic compound of Co far too wide, as it does pyrite's by over 1 eV, so levels may lie nearer one edge or both than is given. The edges' error also passes into the formation energies of charged states, and of those with a shallow or localised carrier.", "The remaining notes are on the crystal's structure and ground state.", "In an intermetallic compound, boride, carbide or silicide of a transition metal, the gap in r²SCAN can be too wide as well as too narrow."], "caution": "Some of these results are doubtful; see the notes after them.", "structure": {"cell": {"a": 5.919}, "sites": [["Ta", "4a", 0, 0, 0], ["Co", "4c", 0.25, 0.25, 0.25], ["Sn", "4b", 0.5, 0.5, 0.5]], "relaxed_in": "r²SCAN", "starting_structure": "a calculated one from the Materials Cloud three-dimensional crystals database, as copied in the data set Massive Atomic Diversity"}, "values": {"host_band_gap_eV": 1.52, "stable_charges": [0, -1], "further_charges_may_be_stable": true, "transition_levels": [{"charges": "0/-1", "above_valence_band_eV": null, "below_conduction_band_eV": null}], "formation_energy_with_fermi_level_at_valence_band_top_eV": {"0": null, "-1": 1.51}, "formation_energy_with_fermi_level_in_mid_gap_eV": 0.75, "growth_for_these_energies": {"favours_the_defect": "most", "chemical_potentials_from_elements_at_0_K_eV": {"In": 0.0, "Sn": -0.33}, "in_equilibrium_with": ["elemental In", "solid TaCo from the Materials Project"]}}, "ground_state": {"method": "r²SCAN", "program": "our DFT code", "energy_above_hull_meV_per_atom": 0, "magnetic_order": "none"}, "notes_on_the_results": {"notes": ["Aligned by the mean electrostatic potential, HSE06's valence-band top lies 0.41 eV below r²SCAN's, and its conduction-band bottom 0.09 eV below r²SCAN's, whose gap is 1.20 eV with the supercell's settings. These values leave out spin–orbit coupling, which narrows the ground state's gap by 0.02 eV. Unless it is said below, a deep level stays put while those edges move, so its depth changes by that edge's shift.", "The level (0/−1) isn't settled: at a charge of 0, the search for a trapped hole found only one that is spread over many atoms, whose depth this method can't give. It isn't known whether the defect can turn positive.", "At a charge of −1, it has 4 Co at 2.60 Å and 6 Ta at 2.95 Å, where Sn had 4 Co at 2.56 Å and 6 Ta at 2.96 Å.", "These further numbers aren't settled. A state at a charge of 0 isn't counted, since a carrier might trap itself more deeply. If it is counted, then by r²SCAN's own states, at +1, 0 and −1, (0/−1) lies 0.01 eV above the valence-band top. A carrier in a wide orbital is counted from its band edge there, and moves with it from r²SCAN to HSE06. The energy of so spread a hole depends on the cell. At its one k-point, the perfect crystal's highest filled level lies 0.20 eV below the valence-band top.", "These numbers aren't settled, and are only for information. With the Fermi level at the valence-band top, the formation energy came out at 1.49 eV or less at a charge of 0. A bound isn't a run's energy, but that of the next charge with a weakly bound carrier added.", "With the Fermi level at the valence-band top, the formation energy is 1.53 eV at a charge of +1. By these runs that charge is never stable, and in a larger cell the defect may not keep it.", "With the Fermi level less than 0.01 eV below the conduction-band bottom its energy is below zero, so it would form until it had pushed the Fermi level back."]}, "run_times": {"this_property": ["Our DFT code, r²SCAN single point (3 atoms, 6×6×6 k-mesh): 5 s on 4 vCPUs (Intel Xeon).", "Our DFT code, HSE06 single point with band energies (3 atoms, 7×7×7 k-mesh, bands at 4 k-points): 23 s on 16 vCPUs (Intel Xeon).", "Our DFT code, r²SCAN single point with band energies (3 atoms, 7×7×7 k-mesh, bands at 4 k-points): 5 s on 4 vCPUs (Intel Xeon).", "Our DFT code, r²SCAN DFPT Γ-point phonons, permittivity and Born charges with their ground state (3 atoms, 7×7×7 k-mesh, further k-points of its own for the field's response): 10 s on 4 vCPUs (Intel Xeon).", "pydefect, finite-size charge corrections, 9 runs: 2 to 3 s each on 4 vCPUs, summing to 22 s.", "Its runs, timed or not, include those on the perfect crystal, and any on an element, but not those behind its hull of competing phases."]}}